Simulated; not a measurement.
{"formula": "Ca3Mg2Ag3", "space_group": "P6_3/mcm", "property": "relaxed structure and formation energy", "method": {"name": "r²SCAN", "program": "dft", "known_error": "On alloys and other crystals with few anions or none in our tests, it missed measured formation enthalpies by 0.05 eV per atom and volumes by 1.5% on average. Its competing phases and elements may have used any of our builds. Put on one zero, their energies agreed within 0.13 meV per atom in nine of ten, but about one magnetic run in fifty ended in another state."}, "notes": ["A learned potential took the relaxation's first steps, and DFT finished it. No distortion of lower symmetry was looked for, except any that an order of spins or orbitals brings, so the crystal may be unstable against one.", "The hull is built from a list of measured and predicted phases of these elements, in the same method. Most of those were relaxed by a learned potential and then loosely by DFT, which in a few left the potential's cell as it was.", "In our tests the cohesive energies of 22 transition metals missed by 0.4 eV per atom on average, and a compound carries its elements' errors in proportion.", "The states at the Fermi level are averaged over about 0.1 eV.", "The formation energy is relative to fcc Ca, hcp Mg and fcc Ag.", "Our list of phases has no other structure of this formula, so none was compared."], "structure": {"cell": {"a": 8.759, "c": 6.028}, "sites": [["Ca", "6g", 0.2649, 0, 0.25], ["Mg", "4d", "1/3", "2/3", 0], ["Ag", "6g", 0.5975, 0, 0.25]], "relaxed_in": "r²SCAN", "before_relaxation": {"source": "a calculated one from the Alexandria database", "space_group": "P6_3/mcm", "cell": {"a": 8.814, "c": 6.026}, "sites": [["Ca", "6g", 0.2616, 0, 0.25], ["Mg", "4d", "1/3", "2/3", 0], ["Ag", "6g", 0.5973, 0, 0.25]]}}, "values": {"formation_energy_eV_per_atom": -0.25, "energy_above_hull_meV_per_atom": 27, "cohesive_energy_eV_per_atom": 2.54, "band_gap_eV": 0.0, "states_at_fermi_level_per_eV_per_atom": 0.57, "unenhanced_sommerfeld_coefficient_mJ_per_K2_per_mol_of_atoms": 1.33, "density_g_per_cm3": 4.08, "volume_Å3_per_atom": 25.03, "magnetic_order": "none", "dimensions_of_bonding": 3, "is_polar": false, "nearest_neighbours_Å": {"Ca–Ag": 2.91, "Mg–Mg": 3.01}, "neighbours": {"Ca": "5 Ag (1 at 2.91, 2 at 3.10 and 2 at 3.25 Å) and 4 Mg at 3.59 Å", "Mg": "2 Mg at 3.01 Å, 6 Ag at 3.06 Å and 6 Ca at 3.59 Å", "Ag": "5 Ca (1 at 2.91, 2 at 3.10 and 2 at 3.25 Å), 4 Mg at 3.06 Å and 2 Ag at 3.46 Å"}, "shortest_distances_of_other_pairs_Å": {"Ca–Ca": 3.8}, "lowest_mixture_of_other_formulas": [{"formula": "CaMgAg", "space_group": "Pnma", "share_of_atoms": 0.75, "formation_energy_eV_per_atom": -0.267, "structure_is_from": "OQMD"}, {"formula": "CaAg", "space_group": "Cmcm", "share_of_atoms": 0.25, "formation_energy_eV_per_atom": -0.306, "structure_is_from": "the Materials Project"}], "energy_above_that_mixture_meV_per_atom": 27}, "notes_on_the_results": {"notes": ["The relaxed crystal is itself among the listed phases, one from Alexandria.", "No lower state came from starting with parallel spins."]}, "run_times": {"relaxation_and_ground_state": ["The learned potential PET-MAD, first guess at the structure, which DFT may not use (16 atoms): 14 s on 4 vCPUs (AMD EPYC).", "r²SCAN single point, 5 runs (16 atoms): from 15 s (96 k-points, light settings) to 31 s (288 k-points) on 4 vCPUs (AMD EPYC), summing to 2.1 min.", "r²SCAN relaxation (16 atoms, 175 k-points, 4 steps): 16 s on 16 vCPUs (Intel Xeon).", "r²SCAN single point with band energies (16 atoms, 175 k-points, bands at 78 k-points): 16 s on 16 vCPUs (AMD EPYC).", "Together these used 18 vCPU-minutes."]}}